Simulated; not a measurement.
{"material": "amorphous Mg₀.₇Al₀.₃O₁.₁₅ on GaN", "family": "amorphous insulators on GaN and silicon carbide", "design": {"channel": "GaN", "host": "Mg", "guest": "Al", "share": 0.3, "nitrogen": 0}, "what": "band alignment of amorphous Mg₀.₇Al₀.₃O₁.₁₅ on GaN(0001)", "method": "The line-up is the mean of 10 stacks in r²SCAN, and the insulator's edges are the median of 6 vibrating cells in dielectric-dependent PBE0. All were quenched with the learned potential PET-MAD. The channel's edges are HSE06's, with spin–orbit coupling. The code is our DFT code, but for the channel's lattice and spin–orbit shift and the permittivity, which are VASP's. The interfaces are abrupt, with no interlayer. A stack has a gap if r²SCAN gives it over 0.3 eV at its one k-point. The others are averaged in, and the barriers are unsound if they are the majority. The optical permittivity is from r²SCAN in VASP.", "check_against_measurements": {"summary": "Barriers for holes were compared with 18 photoemission values from three groups, mostly of simple oxides on GaN. A change of insulator within one group's values was 0.63 eV off, against 1.03 eV for predicting no change, but among the metal oxides alone it was hardly better than predicting no change. Barriers for electrons failed the same check (1.6 eV off, no better than no change), and oxynitrides, the interface's own dipole and the other properties are unchecked.", "properties": {"barrier for holes": {"bar": "missed, with an error in a change of 0.63 eV, where 0.5 was allowed and predicting no change gives 1.03", "least_change_taken_as_resolved": "0.65 eV"}}, "failed": {"barrier for electrons": "an error in a change of 1.63 eV, against a bar of 0.50 and 1.60 for predicting no change"}}, "known_limit": "Against 12 measured cases on GaN and SiC, ten of this method's conduction edges were within about 0.8 eV, as often high as low. MgO's was about 3 eV too low, and that of an oxide of Al and Ti 1.5 eV too high. So a change in the barrier for electrons between insulators was no better than predicting none.", "caveats": ["By our own rule, a cell is partly crystallised if its cations' strongest Bragg peak is over half a perfect crystal's. Glassy ones have 0.15 to 0.4 of it, and some lie between.", "The hybrid's gaps of these glasses can miss those of real films by about 2 eV either way. Silica's is 9.9 eV against a measured 8.9 (Afanas'ev and Stesmans, 2000), and MgO's barriers on GaN are 2.3 eV for holes and 0.1 for electrons, against a measured 1.2 and 2.8 (Supardan and colleagues, 2019)."], "why_null": "On GaN, this method put the conduction edge about 3 eV too low for MgO, and 1.5 eV too high for an oxide of Al and Ti, so it gives no barrier for electrons for insulators like those.", "against_photoemission": "This very pair wasn't compared. In the check's MgO on GaN, the insulator's conduction edge over the channel's valence edge is 2.91 eV below one group's measured value, and the barrier for holes is 1.12 eV above one group's measured value. This design may miss by another amount.", "percent_of_stacks_with_a_gap": 100.0, "channel_gap_ev": 3.154, "values": {"electron_barrier_ev": null, "hole_barrier_ev": 1.498, "insulator_gap_ev": 6.147, "density_g_cm3": 2.891, "optical_permittivity": 2.761}, "standard_errors_of_sampling": {"electron_barrier_ev": null, "hole_barrier_ev": 0.117, "insulator_gap_ev": 0.128, "density_g_cm3": 0.02, "optical_permittivity": 0.011}, "partly_crystallised_but_counted_with_the_rest": {"stacks": "2 of 10", "cells_of_the_glass": "0 of 6"}, "definitions": "The barrier for holes is the channel's valence edge less the insulator's, and that for electrons is the insulator's conduction edge less the channel's. By our own rule, the glass's valence edge passes over one filled level for every 20 anions, which in oxides usually puts it 0.2 to 0.7 eV under the highest, and with nitrogen can put it further. Its conduction edge passes over up to as many empty levels that are spread over fewer than ten atoms.", "run_times": ["r²SCAN and HSE06 on the channel's crystal in our DFT code (4 atoms): 11 s on 16 vCPUs (Intel Xeon).", "melt, quench and vibrations of the glass with PET-MAD, 6 runs (129 atoms): 3,215 to 3,412 s each on 4 vCPUs (AMD EPYC).", "r²SCAN relaxation of the glass in our DFT code, 6 runs (129 atoms): 93 to 545 s each on 16 vCPUs (AMD EPYC, Intel Xeon).", "levels of the glass in our DFT code, once with HSE06 and twice with dielectric-dependent PBE0, 6 runs (129 atoms): 276 to 616 s each on 16 vCPUs (AMD EPYC, Intel Xeon).", "melt and quench of the insulator on the channel with PET-MAD, 10 runs (306 atoms): 802 to 1,807 s each on 16 vCPUs (AMD EPYC, Intel Xeon).", "r²SCAN relaxation of the stack in our DFT code, 10 runs (396 atoms): 288 to 1,041 s each on 16 vCPUs (AMD EPYC, Intel Xeon)."]}